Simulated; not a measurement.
{"material": "PdSn₃ on 4H-SiC(0001)", "family": "contacts to silicon carbide", "design": {"semiconductor": "4H-SiC", "face": "(0001)", "contact": "PdSn3"}, "name": "PdSn₃ on 4H-SiC(0001)", "semiconductor": "4H-SiC", "semiconductor_face": "(0001)", "contact": "PdSn3", "contact_structure": "relaxed from COD 1536193", "contact_space_group": "Cmce", "spin": "none, so any magnetic order is left out", "terminating_element": null, "segregated_element": null, "method": "Periodic cells of alternating semiconductor and contact, each with two interfaces and its own orientation of the contact, which takes the strain. The learned potential PET-MAD chose each cell's endings and arrangement. Our DFT code then relaxed all but the semiconductor's middle in r²SCAN (PAW, 480 eV). A barrier joins r²SCAN's Fermi level to the bulk's HSE06 band edges through the electrostatic potential in that middle, with spin–orbit coupling in the valence edge. It is the named face's, and the interface energy is the mean of that face's and the opposite one's. The interface energy is against the bulk semiconductor and the strained contact, whose strain energy is the learned potential's, at the chemical potentials given, and against the pure element for any added atoms. A relaxation has settled once its forces are under 0.12 eV/Å and the next step promises under 0.03 eV, or once they are under 0.35 eV/Å and two steps have gained under 0.03 eV.", "check_against_measurements": {"summary": "This method failed its comparison with measurements on such contacts. Against 8 published barriers of cleanly laid or reacted contacts on bare 6H-SiC, it was 0.39 eV off (root mean square), and 0.18 eV too high on average. Seven more, on oxygen-covered 3C-SiC, were 0.71 eV too low. Over all 15, the difference between two contacts was 0.51 eV off, which is worse than the 0.41 eV of predicting none, and had the right sign in only 12 of 23 pairs that differ by 0.2 eV or more. Most compounds, and interface energies, are unchecked. The calculated gaps are 0.11 to 0.14 eV under the measured ones in Hara's thesis (Kyoto University). So these values are this method's, and aren't known to be a real contact's.", "properties": {}}, "notes": ["with one cell, the barrier is that of the arrangement found, and another search could give a different one", "on this polar face the barrier is rough, as the potential's slope in the semiconductor's middle is followed in a straight line to the face", "every interface is clean and at 0 K; the search lets the outer 3 to 4 Å of each crystal mix, which for a reactive metal can take up most or all of the contact, as that may be only 11 Å thick", "the search is short and can miss the lowest arrangement, and the barriers have no image lowering or band bending", "the k-mesh is shifted to leave out the zone's centre, so states at a band's very edge aren't sampled; a negative barrier means that the Fermi level lies in the band, and its size is rough", "VASP supplied the band edges' small steps from the k-mesh to the true extrema, and the spin–orbit shift", "the search could add or remove outer atoms, so the element that meets the contact needn't be the one that usually ends this face"], "electron_barrier_eV": 1.58, "hole_barrier_eV": 1.56, "hse06_band_gap_eV": 3.14, "interface_energy_J_per_m2": 1.63, "values_are": "means over the cells", "cells_without_a_result": 0, "barrier_standard_error_eV": 0.27, "barrier_standard_error_is": "from the 0.27 eV by which such a contact's cells usually scatter", "chemical_potentials_against_the_elements_eV": {"Si": -0.36, "C": -0.36, "Pd": -0.6, "Sn": -0.2}, "cells": [{"contact_face": "(201)", "contact_strains_percent": [-1.9, -5.1], "area_angstrom2": 65.5, "formula": "C64Pd13Si72Sn26", "electron_barrier_eV": 1.58, "hole_barrier_eV": 1.56, "interface_energy_J_per_m2": 1.63, "rough_electron_barrier_at_the_opposite_face_eV": 1.32, "k_mesh": [4, 4, 1], "largest_force_eV_per_angstrom": 0.107, "relaxation_settled": true, "thickest_mixed_layer_angstrom": 0.0, "contact_atoms": 39, "contact_atoms_over_3.6_angstrom_from_the_semiconductors": 23, "structure_from_the_learned_potential": {"lattice_angstrom": [[-6.152, 0.0, 0.0], [3.076, -10.655, 0.0], [2.718, -0.387, 35.83]], "species": ["Pd", "Sn", "Sn", "Sn", "Sn", "Sn", "Sn", "Sn", "Pd", "Pd", "Pd", "Pd", "Si", "Si", "Si", "Si", "Si", "Si", "Si", "Si", "C", "C", "C", "C", "C", "C", "C", "C", "Si", "Si", "Si", "Si", "Si", "Si", "Si", "Si", "C", "C", "C", "C", "C", "C", "C", "C", "Si", "Si", "Si", "Si", "Si", "Si", "Si", "Si", "C", "C", "C", "C", "C", "C", "C", "C", "Si", "Si", "Si", "Si", "Si", "Si", "Si", "Si", "C", "C", "C", "C", "C", "C", "C", "C", "Si", "Si", "Si", "Si", "Si", "Si", "Si", "Si", "C", "C", "C", "C", "C", "C", "C", "C", "Si", "Si", "Si", "Si", "Si", "Si", "Si", "Si", "C", "C", "C", "C", "C", "C", "C", "C", "Si", "Si", "Si", "Si", "Si", "Si", "Si", "Si", "C", "C", "C", "C", "C", "C", "C", "C", "Si", "Si", "Si", "Si", "Si", "Si", "Si", "Si", "C", "C", "C", "C", "C", "C", "C", "C", "Si", "Si", "Si", "Si", "Si", "Si", "Si", "Si", "Sn", "Pd", "Sn", "Pd", "Sn", "Pd", "Sn", "Sn", "Pd", "Sn", "Sn", "Pd", "Sn", "Sn", "Sn", "Sn", "Sn", "Sn", "Pd", "Pd", "Sn", "Sn", "Sn", "Sn", "Sn", "Sn", "Pd"], "cartesian_positions_angstrom": [[-1.491, -0.139, -14.714], [-0.467, -9.068, -14.188], [-3.552, -8.5, -13.596], [-3.134, -2.058, -13.546], [-2.841, -5.244, -13.149], [-0.046, -4.289, -12.831], [-5.882, -0.904, -12.667], [-0.086, -6.971, -11.549], [-1.719, -9.186, -11.614], [-3.434, -7.103, -11.206], [-1.46, -2.703, -11.194], [-3.181, -0.588, -11.106], [0.27, -9.194, -9.859], [-3.383, -9.083, -9.796], [-1.874, -5.903, -9.758], [0.376, -3.499, -9.742], [-1.231, -0.775, -9.711], [1.575, -5.694, -9.717], [-3.009, -3.742, -9.699], [-4.921, -1.137, -9.685], [-0.0, -8.92, -7.958], [-1.574, -6.217, -7.909], [-3.096, -8.887, -7.91], [1.521, -6.173, -7.884], [-4.625, -0.902, -7.844], [0.036, -3.55, -7.85], [-1.527, -0.901, -7.841], [-3.049, -3.536, -7.825], [-0.018, -7.115, -7.334], [-1.55, -9.768, -7.286], [-3.102, -7.108, -7.28], [-1.511, -4.442, -7.238], [-3.069, -1.769, -7.234], [1.534, -9.776, -7.231], [-0.001, -1.788, -7.192], [-4.594, -4.423, -7.181], [1.534, -9.765, -5.348], [-0.005, -7.11, -5.403], [-1.524, -4.443, -5.347], [-1.54, -9.763, -5.377], [-3.083, -7.105, -5.374], [-4.604, -4.439, -5.316], [0.0, -1.78, -5.319], [-3.074, -1.773, -5.343], [-3.076, -8.877, -4.729], [1.532, -6.225, -4.73], [0.005, -3.555, -4.705], [-0.006, -8.876, -4.732], [-1.538, -6.223, -4.736], [-3.064, -3.551, -4.713], [-4.611, -0.883, -4.72], [-1.54, -0.886, -4.712], [-3.076, -8.879, -2.836], [1.538, -6.215, -2.836], [0.0, -3.552, -2.836], [0.0, -8.879, -2.836], [-1.538, -6.215, -2.836], [-3.076, -3.552, -2.836], [-4.614, -0.888, -2.836], [-1.538, -0.888, -2.836], [-1.538, -7.991, -2.205], [-3.076, -5.327, -2.205], [-4.614, -2.664, -2.205], [1.538, -7.991, -2.205], [0.0, -5.327, -2.205], [-1.538, -2.664, -2.205], [-3.076, 0.0, -2.205], [0.0, 0.0, -2.205], [-1.538, -7.991, -0.312], [-3.076, -5.327, -0.312], [-4.614, -2.664, -0.312], [1.538, -7.991, -0.312], [0.0, -5.327, -0.312], [-1.538, -2.664, -0.312], [-3.076, 0.0, -0.312], [0.0, 0.0, -0.312], [-3.076, -8.879, 0.312], [1.538, -6.215, 0.312], [0.0, -3.552, 0.312], [0.0, -8.879, 0.312], [-1.538, -6.215, 0.312], [-3.076, -3.552, 0.312], [-4.614, -0.888, 0.312], [-1.538, -0.888, 0.312], [-3.076, -8.879, 2.199], [1.538, -6.215, 2.199], [0.0, -3.552, 2.199], [0.0, -8.879, 2.199], [-1.538, -6.215, 2.199], [-3.076, -3.552, 2.199], [-4.614, -0.888, 2.199], [-1.538, -0.888, 2.199], [1.538, -9.767, 2.83], [0.0, -7.103, 2.83], [-1.538, -4.44, 2.83], [-1.538, -9.767, 2.83], [-3.076, -7.103, 2.83], [-4.614, -4.44, 2.83], [0.0, -1.776, 2.83], [-3.076, -1.776, 2.83], [1.538, -9.765, 4.73], [0.0, -7.104, 4.726], [-1.538, -4.438, 4.724], [-1.538, -9.764, 4.73], [-3.076, -7.105, 4.726], [-4.614, -4.438, 4.725], [0.002, -1.772, 4.731], [-3.075, -1.773, 4.731], [-3.076, -8.88, 5.355], [1.538, -6.215, 5.342], [-0.0, -3.55, 5.345], [0.0, -8.879, 5.352], [-1.539, -6.215, 5.341], [-3.076, -3.552, 5.344], [-4.612, -0.881, 5.354], [-1.537, -0.883, 5.352], [-1.539, -6.216, 7.227], [1.538, -6.213, 7.23], [0.001, -8.881, 7.248], [-1.536, -0.88, 7.247], [-0.001, -3.549, 7.238], [-3.076, -8.881, 7.259], [-3.076, -3.554, 7.237], [-4.609, -0.877, 7.253], [1.532, -7.98, 7.865], [-1.532, -7.981, 7.864], [-0.004, -5.336, 7.856], [-4.61, -2.656, 7.85], [-1.543, -2.653, 7.858], [-3.074, -5.336, 7.869], [-0.002, -0.008, 7.893], [-3.066, 0.002, 7.898], [-1.53, -7.973, 9.765], [1.526, -7.974, 9.769], [-0.007, -5.337, 9.744], [-3.076, -5.341, 9.764], [-1.552, -2.648, 9.75], [-4.612, -2.647, 9.749], [-3.052, -0.0, 9.812], [-0.003, -0.016, 9.818], [-3.073, -8.876, 10.302], [-0.004, -8.873, 10.403], [-0.005, -3.548, 10.278], [-3.085, -3.559, 10.344], [1.529, -6.192, 10.456], [-4.596, -0.884, 10.433], [-1.534, -6.198, 10.487], [-1.533, -0.916, 10.553], [-3.14, -8.273, 12.794], [1.473, -6.045, 12.863], [0.024, -8.471, 13.077], [-1.5, -6.142, 12.951], [-0.113, -3.768, 12.816], [-1.438, -1.289, 13.019], [-3.014, -3.77, 12.939], [-4.181, -0.818, 13.154], [-1.808, -8.091, 15.182], [2.294, -10.045, 15.018], [-3.913, -6.427, 15.414], [-4.782, -3.796, 14.997], [-0.769, -5.611, 15.929], [-0.853, -2.33, 15.652], [-4.07, -1.37, 16.285], [0.161, -8.868, 16.866], [-2.944, -8.312, 17.775], [-3.303, -4.289, 17.3], [1.084, -6.392, 17.968], [-1.956, -2.18, 18.162], [-0.073, -4.012, 18.976], [-6.015, -0.547, 18.607], [0.267, -10.488, 19.436], [-0.855, -6.989, 19.808], [-3.838, -6.594, 20.442], [-3.744, -2.782, 20.165], [-1.825, -4.54, 20.96]]}, "structure_relaxed_in_r2scan": {"lattice_angstrom": [[-6.152, 0.0, 0.0], [3.076, -10.655, 0.0], [2.691, -0.306, 35.729]], "species": ["Pd", "Sn", "Sn", "Sn", "Sn", "Sn", "Sn", "Sn", "Pd", "Pd", "Pd", "Pd", "Si", "Si", "Si", "Si", "Si", "Si", "Si", "Si", "C", "C", "C", "C", "C", "C", "C", "C", "Si", "Si", "Si", "Si", "Si", "Si", "Si", "Si", "C", "C", "C", "C", "C", "C", "C", "C", "Si", "Si", "Si", "Si", "Si", "Si", "Si", "Si", "C", "C", "C", "C", "C", "C", "C", "C", "Si", "Si", "Si", "Si", "Si", "Si", "Si", "Si", "C", "C", "C", "C", "C", "C", "C", "C", "Si", "Si", "Si", "Si", "Si", "Si", "Si", "Si", "C", "C", "C", "C", "C", "C", "C", "C", "Si", "Si", "Si", "Si", "Si", "Si", "Si", "Si", "C", "C", "C", "C", "C", "C", "C", "C", "Si", "Si", "Si", "Si", "Si", "Si", "Si", "Si", "C", "C", "C", "C", "C", "C", "C", "C", "Si", "Si", "Si", "Si", "Si", "Si", "Si", "Si", "C", "C", "C", "C", "C", "C", "C", "C", "Si", "Si", "Si", "Si", "Si", "Si", "Si", "Si", "Sn", "Pd", "Sn", "Pd", "Sn", "Pd", "Sn", "Sn", "Pd", "Sn", "Sn", "Pd", "Sn", "Sn", "Sn", "Sn", "Sn", "Sn", "Pd", "Pd", "Sn", "Sn", "Sn", "Sn", "Sn", "Sn", "Pd"], "cartesian_positions_angstrom": [[-1.516, -0.138, -14.643], [-0.497, -9.053, -14.194], [-3.605, -8.462, -13.581], [-3.17, -2.049, -13.543], [-2.79, -5.148, -13.058], [0.033, -4.259, -12.813], [-5.914, -0.897, -12.65], [-0.062, -6.979, -11.569], [-1.695, -9.157, -11.619], [-3.456, -7.101, -11.211], [-1.488, -2.751, -11.2], [-3.169, -0.585, -11.105], [0.26, -9.174, -9.867], [-3.367, -9.064, -9.8], [-1.891, -5.919, -9.773], [0.39, -3.5, -9.741], [-1.216, -0.763, -9.732], [1.604, -5.712, -9.692], [-3.041, -3.723, -9.684], [-4.913, -1.163, -9.697], [-0.001, -8.917, -7.964], [-1.579, -6.215, -7.914], [-3.101, -8.886, -7.912], [1.525, -6.177, -7.869], [-4.622, -0.904, -7.852], [0.039, -3.551, -7.848], [-1.518, -0.896, -7.855], [-3.049, -3.532, -7.81], [-0.021, -7.116, -7.34], [-1.551, -9.771, -7.296], [-3.099, -7.113, -7.277], [-1.512, -4.441, -7.238], [-3.063, -1.762, -7.242], [1.533, -9.776, -7.235], [0.002, -1.786, -7.194], [-4.596, -4.423, -7.172], [1.532, -9.769, -5.347], [-0.007, -7.114, -5.403], [-1.525, -4.446, -5.343], [-1.543, -9.767, -5.377], [-3.083, -7.11, -5.369], [-4.605, -4.441, -5.309], [-0.001, -1.781, -5.319], [-3.072, -1.773, -5.344], [-3.077, -8.88, -4.733], [1.532, -6.228, -4.733], [0.003, -3.555, -4.707], [-0.009, -8.878, -4.738], [-1.538, -6.226, -4.739], [-3.063, -3.549, -4.717], [-4.61, -0.883, -4.725], [-1.541, -0.887, -4.716], [-3.076, -8.879, -2.836], [1.538, -6.215, -2.836], [0.0, -3.552, -2.836], [0.0, -8.879, -2.836], [-1.538, -6.215, -2.836], [-3.076, -3.552, -2.836], [-4.614, -0.888, -2.836], [-1.538, -0.888, -2.836], [-1.538, -7.991, -2.205], [-3.076, -5.327, -2.205], [-4.614, -2.664, -2.205], [1.538, -7.991, -2.205], [0.0, -5.327, -2.205], [-1.538, -2.664, -2.205], [-3.076, 0.0, -2.205], [0.0, 0.0, -2.205], [-1.538, -7.991, -0.312], [-3.076, -5.327, -0.312], [-4.614, -2.664, -0.312], [1.538, -7.991, -0.312], [0.0, -5.327, -0.312], [-1.538, -2.664, -0.312], [-3.076, 0.0, -0.312], [0.0, 0.0, -0.312], [-3.076, -8.879, 0.312], [1.538, -6.215, 0.312], [0.0, -3.552, 0.312], [0.0, -8.879, 0.312], [-1.538, -6.215, 0.312], [-3.076, -3.552, 0.312], [-4.614, -0.888, 0.312], [-1.538, -0.888, 0.312], [-3.076, -8.879, 2.199], [1.538, -6.215, 2.199], [0.0, -3.552, 2.199], [0.0, -8.879, 2.199], [-1.538, -6.215, 2.199], [-3.076, -3.552, 2.199], [-4.614, -0.888, 2.199], [-1.538, -0.888, 2.199], [1.538, -9.767, 2.83], [0.0, -7.103, 2.83], [-1.538, -4.44, 2.83], [-1.538, -9.767, 2.83], [-3.076, -7.103, 2.83], [-4.614, -4.44, 2.83], [0.0, -1.776, 2.83], [-3.076, -1.776, 2.83], [1.538, -9.77, 4.726], [0.0, -7.109, 4.723], [-1.538, -4.443, 4.72], [-1.538, -9.769, 4.726], [-3.076, -7.11, 4.723], [-4.614, -4.443, 4.722], [0.002, -1.777, 4.727], [-3.076, -1.778, 4.726], [-3.076, -8.883, 5.359], [1.539, -6.219, 5.348], [-0.001, -3.554, 5.349], [0.001, -8.883, 5.356], [-1.538, -6.219, 5.347], [-3.075, -3.556, 5.349], [-4.612, -0.885, 5.357], [-1.538, -0.888, 5.354], [-1.539, -6.223, 7.228], [1.539, -6.22, 7.233], [0.002, -8.885, 7.247], [-1.537, -0.888, 7.244], [-0.003, -3.555, 7.236], [-3.078, -8.886, 7.258], [-3.075, -3.56, 7.233], [-4.61, -0.883, 7.25], [1.532, -7.986, 7.88], [-1.532, -7.988, 7.875], [-0.003, -5.341, 7.865], [-4.61, -2.663, 7.853], [-1.544, -2.66, 7.869], [-3.072, -5.34, 7.876], [-0.005, -0.014, 7.895], [-3.065, -0.003, 7.9], [-1.53, -7.989, 9.77], [1.53, -7.985, 9.783], [-0.001, -5.348, 9.749], [-3.068, -5.349, 9.768], [-1.547, -2.662, 9.759], [-4.607, -2.662, 9.746], [-3.053, -0.011, 9.817], [-0.008, -0.027, 9.82], [-3.074, -8.891, 10.324], [-0.003, -8.885, 10.416], [0.001, -3.564, 10.296], [-3.079, -3.574, 10.363], [1.54, -6.2, 10.457], [-4.6, -0.898, 10.404], [-1.528, -6.215, 10.48], [-1.538, -0.93, 10.554], [-3.105, -8.286, 12.809], [1.486, -6.085, 12.865], [0.001, -8.501, 13.09], [-1.467, -6.134, 12.934], [-0.096, -3.763, 12.821], [-1.458, -1.291, 13.025], [-2.999, -3.765, 12.949], [-4.25, -0.856, 13.087], [-1.836, -8.124, 15.21], [2.206, -10.032, 14.974], [-3.911, -6.395, 15.417], [-4.773, -3.739, 14.975], [-0.792, -5.632, 15.897], [-0.841, -2.292, 15.684], [-3.943, -1.331, 16.214], [0.142, -8.853, 16.916], [-2.961, -8.275, 17.783], [-3.259, -4.254, 17.235], [1.068, -6.347, 17.952], [-1.925, -2.209, 18.234], [0.021, -3.984, 18.939], [-6.005, -0.504, 18.514], [0.267, -10.454, 19.431], [-0.942, -6.962, 19.735], [-3.933, -6.522, 20.465], [-3.745, -2.706, 20.195], [-1.799, -4.511, 20.831]]}}], "notes_on_the_results": {"notes": ["the chemical potentials given are in the middle of the range that the two crystals allow; the search could add or remove atoms at those, as if from a reservoir, and the interface energy includes what that gained; had the two crystals been their only source, with pure elements left over, the same cells would give about 2.3 J/m², or less if those elements reacted in turn"]}, "run_times": ["structure search with the learned potential PET-MAD (175 atoms): 912 s on 16 vCPUs (AMD EPYC).", "r²SCAN relaxation in our DFT code (175 atoms): 108 s on 16 vCPUs (Intel Xeon).", "r²SCAN single point in our DFT code (175 atoms): 532 s on 16 vCPUs (AMD EPYC)."]}